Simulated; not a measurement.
{"formula": "CdAs2", "space_group": "I4_122", "property": "point defect", "of": {"defect": "Sn on As's site"}, "method": {"name": "DD-RSH-CAM supercell at one k-point, with the atoms held where r²SCAN+rVV10 left them after a search in PBEsol, and corrected for its size", "program": "VASP 6.6.1, with our DFT code for the band gap and the permittivities, our DFT code for the step to the valence-band top, and pydefect 0.10.1 for the correction", "known_error": "Four deep acceptors' levels were 0.4 to 1.2 eV deeper than measured. Any check of this hybrid's levels against measurement, here or in the notes, used r²SCAN's step from the supercell's highest filled level to the valence-band top. None was repeated with the hybrid's own step, which is used here. That step is calculated in our DFT code, and is taken to be the same in VASP."}, "notes": ["Charges from +1 to −1 were calculated, in a supercell of 48 atoms whose images lie 11.3 Å apart. There, at one mean-value k-point, away from Γ, VASP relaxed eight defect structures with PBEsol, and then, with r²SCAN+rVV10, the best at each charge that the defect held. A relaxation stops, often at its first step in the second functional, once it is predicted to gain under 4 meV more in the first or 8 meV in the second, and that gain is counted. One that runs out of steps may have up to 50 meV left. The size correction (after Kumagai and Oba) uses a static permittivity of 17.2 to 18.6 by axis.", "Only the nearest neighbours are listed, so longer bonds may be left out."], "caution": "Some of these results are doubtful; see the notes after them.", "structure": {"cell": {"a": 7.981, "c": 4.691}, "sites": [["Cd", "4a", 0, 0, 0], ["As", "8f", 0.4396, 0.25, 0.125]], "relaxed_in": "r²SCAN+rVV10", "starting_structure": "a calculated one from the Materials Project"}, "values": {"host_band_gap_eV": 0.93, "stable_charges": [0, -1], "further_charges_may_be_stable": true, "transition_levels": [{"charges": "0/-1", "above_valence_band_eV": null, "below_conduction_band_eV": null}]}, "ground_state": {"method": "r²SCAN+rVV10", "program": "our DFT code", "energy_above_hull_meV_per_atom": 0, "magnetic_order": "none"}, "notes_on_the_results": {"notes": ["VASP then ran DD-RSH-CAM on three of the defect's structures and on the perfect cell, with the atoms held. Those are the states that were stable in r²SCAN or might become so, and the hybrid hasn't tested any other charge. The valence-band top is the perfect cell's highest level, moved by DD-RSH-CAM's own step from its k-point to the true top, and the gap of 0.9 eV is DD-RSH-CAM's by our DFT code. The step from the perfect cell's highest filled level to the valence-band top is 0.27 eV, by two DD-RSH-CAM runs in our DFT code on r²SCAN+rVV10's structures: the perfect supercell at its one k-point, and the crystal's own cell on a k-mesh. Having only one k-point shifts that level, usually downwards through the exact exchange, and counting the step from it cancels that error. DD-RSH-CAM's share of exact exchange falls from 100% at short range to 8% at long range, which is the inverse of the crystal's electronic permittivity, and is half way between at 0.4 Å.", "A carrier is widely spread in the hybrid. In so small a cell its exchange with itself and the size correction then make its level too deep, so that isn't settled. In our tests such acceptors came out 0.15 to 0.35 eV deeper than measured.", "A charge of +1 isn't counted, since its last carriers are probably the band's own, which only so small a cell holds near the defect.", "As the Fermi level rises through the gap, the defect's charge seems to go from +1 to 0, then −1. (+1/0) isn't settled, and came out 0.23 eV above the valence-band top and 0.70 eV below the conduction-band bottom. (0/−1) isn't settled, and came out 0.41 eV above the valence-band top and 0.52 eV below the conduction-band bottom.", "Counting from the valence-band top, the study from r²SCAN+rVV10's energies, in HSE06's gap of 0.9 eV, has (0/−1) at 0.24 eV. That puts (0/−1) 0.69 eV below HSE06's conduction-band bottom.", "At a charge of −1, it has 2 As at 2.65 Å and 2 Cd at 2.74 Å, where As had 2 As at 2.44 Å and 2 Cd at 2.70 Å. At a charge of 0, with one unpaired electron and 34% of the atoms' spin on one Sn, it has 2 As at 2.65 Å and 2 Cd at 2.85 Å, where As had 2 As at 2.44 Å and 2 Cd at 2.70 Å. At a charge of +1, it has 2 As at 2.65 Å and 2 Cd at 2.95 to 3.19 Å, where As had 2 As at 2.44 Å and 2 Cd at 2.70 Å.", "At a charge of +1 and 0 a carrier has a wide orbital, which in so small a cell gains up to 0.14 eV too much by exchange with itself, so it may be bound that much less.", "The remaining notes are on the crystal's structure and ground state.", "At its size, the gap in r²SCAN+rVV10 is typically 20 to 40% too narrow, by our tests, and can be under half the real one."]}, "run_times": {"this_property": ["Our DFT code, r²SCAN DFPT permittivity and Born charges with their ground state (6 atoms, 160 k-points, 1,215-point k-mesh for the density and further k-points of its own for the field's response): 2.8 min on 4 vCPUs (AMD EPYC).", "Our DFT code, RPA@r²SCAN dielectric matrix at one q-point with its ground state (6 atoms, 3 k-points, 1,341 empty bands, 150 eV screening cutoff): 13 s on 16 vCPUs (AMD EPYC).", "Our DFT code, DD-RSH-CAM single point (6 atoms, 6×6×6 k-mesh): 61 s on 16 vCPUs (AMD EPYC).", "Our DFT code, DD-RSH-CAM's screened stand-in single point with band energies (6 atoms, 6×6×6 k-mesh, bands at 3 k-points): 95 s on 16 vCPUs (AMD EPYC).", "Our DFT code, r²SCAN single point, 2 runs (6 atoms): 3 s (81 k-points) and 14 s (256 k-points) on 4 vCPUs (AMD EPYC).", "Our DFT code, r²SCAN single point with band energies, 3 runs (6 atoms): from 12 s (160 k-points, bands at 6 k-points) to 20 s (160 k-points, bands at 84 k-points) on 4 vCPUs (AMD EPYC), summing to 46 s.", "Our DFT code, HSE06 single point with band energies (6 atoms, 6×6×6 k-mesh, bands at 3 k-points): 85 s on 16 vCPUs (AMD EPYC).", "Our DFT code, r²SCAN DFPT Γ-point phonons, permittivity and Born charges with their ground state (6 atoms, 160 k-points, 1,215-point k-mesh for the density and further k-points of its own for the field's response): 59 s on 16 vCPUs (AMD EPYC).", "pydefect, finite-size charge corrections, 9 runs: 2 s each on 4 vCPUs (Intel Xeon), summing to 18 s.", "Our DFT code, DD-RSH-CAM single point of the perfect supercell for the step to the valence-band top (48 atoms, 1 k-point): 49 s on 16 vCPUs (Intel Xeon).", "Our DFT code, DD-RSH-CAM single point with band edges for the step to the valence-band top (6 atoms, 150 k-points): 49 s on 16 vCPUs (Intel Xeon).", "Its runs, timed or not, include those on the perfect crystal, and the semilocal search for the defect's structures."]}}